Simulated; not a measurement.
{"formula": "TiAl", "space_group": "P4/mmm", "property": "the elastic constants, and the bulk, shear and Young's moduli, in a hybrid", "method": {"name": "small strains in a hybrid, starting from the crystal as relaxed in PBE0", "program": "dft", "run_in": "PBE0", "as_run": ["There are no reliable elastic constants in PBE0. A cell's moments in r²SCAN differ between the two k-meshes, so it can't correct for the coarse k-mesh."], "in_general": "The crystal is strained slightly along each independent direction, in the hybrid that relaxed it and its own magnetic order. Each cell's atoms are relaxed on a coarse k-mesh, and r²SCAN's change of stress on a fine one corrects for that, except in a magnetic or correlated insulator, or where a strain nearly closes r²SCAN's gap. The moduli are Hill's means at 0 K. The DFT code relaxes the crystal and each strained cell's atoms, and gives the stresses. Our own scripts combine them and fit the constants.", "caveats": ["Those differ slightly, which adds to the error of any difference between the runs, and can by itself fail a check."]}, "caution": "Some of these results are doubtful; see the notes after them.", "structure": {"cell": {"a": 2.812, "c": 4.114}, "sites": [["Ti", "1a", 0, 0, 0], ["Al", "1d", 0.5, 0.5, 0.5]], "relaxed_in": "PBE0", "starting_structure": "a calculated one from the Materials Project"}, "values": {"bulk_modulus_in_GPa": null, "shear_modulus_in_GPa": null, "Young's_modulus_in_GPa": null}, "notes_on_the_results": {"notes": ["There are no reliable elastic constants in PBE0. A cell's moments in r²SCAN differ between the two k-meshes, so it can't correct for the coarse k-mesh.", "A linear fit to the stresses all the same gives, in GPa, C₁₁ = 217, C₁₂ = 50.9, C₁₃ = 67.2, C₃₃ = 203, C₄₄ = 120, C₆₆ = 66.8 (atoms relaxed under strains of about 2%, x along a and y in the plane of a and b). Hill's mean of those gives a bulk modulus of 112 GPa and a shear modulus of 88.6 GPa. These numbers may be far off, and don't count as results."]}, "run_times": {"this_calculation": ["r²SCAN relaxation in a fixed cell for the elastic constants, 10 runs (4 atoms, 19×19×19 k-mesh, spin-polarised, 1 step): 13 s to 2.1 min each on 16 vCPUs, summing to 6.8 min.", "PBE0 relaxation in a fixed cell for the elastic constants, 5 runs (4 atoms, 432 k-points, spin-polarised, 1 step): 71 s to 3.1 min each on 16 vCPUs (AMD EPYC), summing to 9.6 min.", "r²SCAN single point for the elastic constants, 18 runs (4 atoms, spin-polarised): from 4 s (432 k-points) to 7 s (600 k-points) on 4 vCPUs (AMD EPYC), summing to 98 s.", "r²SCAN single point for the elastic constants, 10 runs (4 atoms, 19×19×19 k-mesh, spin-polarised): 9 to 54 s each on 16 vCPUs, summing to 5.0 min.", "PBE0 single point for the elastic constants, 4 runs (4 atoms, 600 k-points, spin-polarised): 2.5 to 4.4 min each on 16 vCPUs, summing to 14 min.", "Together these used 9.5 vCPU-hours."]}}